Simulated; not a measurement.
{"formula": "Zn3BeO4", "space_group": "Pmn2_1", "property": "point defect", "of": {"defect": "interstitial Zn"}, "method": {"name": "HSE06 supercell at one k-point, with the atoms held where r²SCAN left them after a search in PBEsol, and corrected for its size", "program": "VASP 6.6.1, with our DFT code for the band gap and the permittivities, and pydefect 0.10.1 for the correction"}, "notes": ["Charges from +2 to 0 were calculated, in a supercell of 64 atoms whose images lie 9.6 Å apart. There, at one mean-value k-point, away from Γ, VASP relaxed seven defect structures with PBEsol, and then, with r²SCAN, the best at each charge that the defect held. A relaxation stops, often at its first step in the second functional, once it is predicted to gain under 4 meV more in the first or 8 meV in the second, and that gain is counted. One that runs out of steps may have up to 50 meV left. The size correction (after Kumagai and Oba) uses a static permittivity of 8.3 to 9.0 by axis.", "Each charge's spin was chosen at a k-point that splits degenerate levels, and in PBEsol unless another came close there, so a higher one may be the true one. Only its likeliest places were calculated, so a lower one may have been missed. Only the nearest neighbours are listed, so longer bonds may be left out.", "The remaining notes are on the crystal's structure and ground state.", "The gap of an oxide of Zn, Cd, In or tetravalent Sn in r²SCAN is often half the real one."], "caution": "Some of these results are doubtful; see the notes after them.", "values": {"host_band_gap_eV": 3.48, "stable_charges": [2, 1, 0], "further_charges_may_be_stable": true, "transition_levels": [{"charges": "+2/+1", "above_valence_band_eV": null, "below_conduction_band_eV": null}, {"charges": "+1/0", "above_valence_band_eV": null, "below_conduction_band_eV": null}]}, "structure": {"cell": {"a": 6.163, "b": 5.35, "c": 5.011}, "sites": [["Zn", "2a", 0, 0.1536, 0], ["Zn", "4b", 0.2476, 0.3283, 0.4979], ["Be", "2a", 0, 0.8273, 0.4966], ["O", "2a", 0, 0.1199, 0.6066], ["O", "2a", 0, 0.8229, 0.1689], ["O", "4b", 0.2231, 0.6817, 0.6047]], "relaxed_in": "r²SCAN", "starting_structure": "a calculated one from the Alexandria database"}, "ground_state": {"method": "r²SCAN", "program": "our DFT code", "energy_above_hull_meV_per_atom": 23, "magnetic_order": "none"}, "notes_on_the_results": {"notes": ["VASP then ran HSE06 on three of the defect's structures and on the perfect cell, with the atoms held. Those are the states that were stable in r²SCAN or might become so, and the hybrid hasn't tested any other charge. The valence-band top is the perfect cell's highest level, moved by r²SCAN's step from its k-point to the true top, and the gap of 3.5 eV is HSE06's by our DFT code.", "A carrier is widely spread in the hybrid. In so small a cell its exchange with itself and the size correction then make its level too deep, so that isn't settled.", "As the Fermi level rises through the gap, the defect's charge goes from +2 to +1, then 0. (+2/+1) isn't settled, and came out 3.43 eV above the valence-band top and 0.06 eV below the conduction-band bottom. (+1/0) isn't settled: at a charge of 0, a further electron may well be held like the one before it, but this method can't show by how much. It isn't known whether the defect can turn negative.", "Counting from the valence-band top, the study from r²SCAN's energies, in the same gap, has (+2/+1) shallow, about 0.22 eV from the conduction-band bottom by a hydrogen-like model; (+1/0) shallow, about 0.055 eV from the conduction-band bottom by a hydrogen-like model.", "At a charge of +2, it has 5 O at 1.94 to 2.16 Å, 1 Be at 2.22 Å and 2 Zn at 2.35 Å. At a charge of +1, with one unpaired electron, it has 5 O at 1.95 to 2.18 Å, 1 Be at 2.22 Å and 2 Zn at 2.34 Å.", "At a charge of +1 a carrier has a wide orbital, which in so small a cell gains up to 0.20 eV too much by exchange with itself, so it may be bound that much less.", "These further numbers aren't settled. By HSE06's own states, at +2, +1 and 0, (+1/0) lies 0.44 eV inside the conduction band. The energy of so spread an electron depends on the cell. At its one k-point, the perfect crystal's lowest empty level lies 1.02 eV above the conduction-band bottom, and the electron gains up to 0.20 eV by exchange with itself.", "HSE06 often makes so wide a gap too narrow, by a few tenths of an eV or, in the widest, by over 2 eV, so levels may lie further from one edge or both than is given, and one just inside the true gap may be missed.", "The remaining notes are on the crystal's structure and ground state.", "Learned potentials relaxed some other structures of this formula and put them higher, and DFT didn't calculate them, so one may still be lower."], "on_the_method": {"known_error": "This sort of defect wasn't checked systematically, but donors' levels deeper than 0.1 eV were 0.3 eV from measured ones on average, and anion vacancies' 0.5 eV."}}, "run_times": {"this_property": ["Our DFT code, r²SCAN single point (16 atoms, 72 k-points): 12 s on 4 vCPUs (AMD EPYC).", "Our DFT code, HSE06 single point (16 atoms, 64 k-points): 37 s on 16 vCPUs (AMD EPYC).", "Our DFT code, r²SCAN single point with band energies (16 atoms, 108 k-points, bands at 4 k-points): 17 s on 4 vCPUs (AMD EPYC).", "Our DFT code, r²SCAN DFPT Γ-point phonons, permittivity and Born charges with their ground state (16 atoms, 96 k-points, further k-points of its own for the field's response): 62 s on 16 vCPUs (AMD EPYC).", "pydefect, finite-size charge corrections, 9 runs: 2 to 3 s each on 4 vCPUs (AMD EPYC), summing to 23 s.", "Its runs, timed or not, include those on the perfect crystal, and the semilocal search for the defect's structures."]}}